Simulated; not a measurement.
{"material": "amorphous SnO₂", "defect": "Mn in place of Sn", "method": "These results are calculated by density functional theory, in the hybrid HSE06 unless a key names another functional. The film is modelled by 6 periodic cells, with no surface, which were chosen from 8 for a low energy and a wide gap. First the learned potential PET-MAD-S 1.6 quenched them from the melt at about 60 K/ps, with springs to keep hot anions from pairing. r²SCAN then aged each by keeping whichever of over 100 local disturbances lowered it, and r²SCAN+rVV10 relaxed it to zero stress. Plain r²SCAN then relaxed its atoms once more. Each site is a random Sn atom of a cell. The film only relaxes about the defect, and isn't melted or annealed with it, so an impurity that was there during growth may be bonded otherwise. Our plane-wave PAW DFT code relaxed each charge at fixed volume and spin, first in r²SCAN (500 eV) from distorted starts and from the neighbouring charges' structures, and then in HSE06 (450 eV) from the best of those, and at some sites also from the bond that two holes make in the cell with nothing added, at the k-point (¼, ¼, ¼), with Γ too for the band edges. Spin–orbit coupling and zero-point motion are left out. Charged cells have Kumagai and Oba's correction, and vertical levels that of Gake et al., both in our own code, with the film's dielectric constants from perturbation theory in r²SCAN, at Γ in one to three of its cells. A carrier that is trapped away from the defect gets a point charge of its own, even in a neutral cell. Where such a neutral has one pair and no spin, the defect's point charge is shifted by the dipole of the ions' moves. With a distant carrier the correction is rough, and can be off by more than the error stated below.", "known_error": "In our tests, mostly on vacancies, H and main-group guests in oxides and nitrides, a site's thermodynamic level in HSE06 moved by 0.05 eV in VASP at the same structures (root mean square), by 0.2 in a cell four times as large, and by 0.2 with 60% more starts, which moved a mean of six sites by 0.1. Most hardly moved, and a few by 1 eV or more. Those starts moved HSE06's vertical levels by 0.4 eV, and formation energies in both HSE06 and r²SCAN by 0.2, apart from two sites in Si₃N₄. Where we compared them, HSE06's gaps of such cells lay from about 1.5 eV under measured ones (SiO₂ and AlN) to about 1 over (Nb₂O₅), so whether a level near an edge is in a real film's gap isn't settled.", "check_against_measurements": "In HSE06, eleven vertical levels in amorphous oxides were 0.9 eV from measured absorption, photoemission and detrapping energies (root mean square), which misses our bar of 0.6, though an absorption also has the attraction that these leave out. The error in a change was 1.2 eV, against 2.1 for predicting none. HSE06's thermodynamic levels in two silicate glasses failed against redox potentials in melts: under 80% of pairs were in order, and changes were worse than predicting none. A melt compensates each charge and these cells don't, and the errors follow the defect's charge, by about 1 eV for each unit.", "definitions": "A level is the Fermi level at which two relaxed charges are equal in energy, whatever barrier lies between them. A vertical level keeps the atoms of its first charge, and has no attraction between electron and hole. Each method's edges are its own highest filled and lowest empty levels of the same cell with nothing added. They can be tail states, and they and the film's own traps can lie on the miscoordinated atoms that a fast quench leaves. U is the level at which a charge gains an electron less that at which it loses one. It is given only at sites where every carrier is on or beside the defect, and the spin on the Mn changes in both steps with no bond between anions made or broken, so its mean needn't be the difference of the mean levels. A carrier counts as spread if under about half of it lies in a sphere of 15 atoms' volume. So small a cell can't hold a shallow, hydrogen-like state. A state with no unpaired electron is spin-restricted. Each method has its own state of each charge, which is the lowest that it found before any correction, except that one with a spread carrier has to be 0.7 eV lower to count, and one with a carrier trapped elsewhere 0.5 eV. Charges that weren't tried can be lower, as the film itself can trap further carriers. A bond is any contact within 0.45 Å of the covalent radii's sum that no third atom bridges at over 80°. But two cations, or two anions, that have two N or O neighbours in common count as bonded only if they share a filled orbital near the gap. Formation energies have the Fermi level at the method's own valence edge, and exchange atoms with δ-Mn and grey Sn. They leave out what the glass itself gained, where undoing the defect shows a gain. If the Mn held all the change, its formal valence would be the charge plus 4.", "charges_tried": ["+1", "0", "−1", "−2"], "sites": 6, "levels": [{"charges": "+1/0", "above_valence_edge_in_hse06_ev": null, "below_conduction_edge_in_hse06_ev": null, "above_valence_edge_by_site_in_hse06_ev": [0.91, null, 2.25, 1.05, null, 0.76], "above_valence_edge_where_all_carriers_are_on_or_beside_the_defect_in_hse06_ev": null, "above_valence_edge_in_r2scan_ev": null, "notes_on_hse06": ["At 2 of the 6 sites the spin changes on the atoms beside the Mn, and hardly on the Mn itself.", "At 2 of the 6 sites there is no value, as at charge +1 two holes may do better in the bond that they make in the cell with nothing added, which the search didn't settle.", "At 2 of the 6 sites a carrier lies mainly on the film's atoms beyond the defect's first neighbours at charge +1, in a trap that the film has anyway or that the defect made."]}, {"charges": "0/−1", "above_valence_edge_in_hse06_ev": {"mean": 1.95, "standard_deviation": 0.32, "sites": 6}, "below_conduction_edge_in_hse06_ev": {"mean": 0.36, "standard_deviation": 0.3, "sites": 6}, "above_valence_edge_by_site_in_hse06_ev": [2.25, 1.71, 1.47, 1.94, 1.99, 2.3], "above_valence_edge_in_r2scan_ev": {"mean": 1.71, "standard_deviation": 0.34, "sites": 6}}, {"charges": "−1/−2", "above_valence_edge_in_hse06_ev": {"mean": 3.26, "standard_deviation": 0.49, "sites": 5}, "below_conduction_edge_in_hse06_ev": {"mean": -0.97, "standard_deviation": 0.4, "sites": 5}, "above_valence_edge_by_site_in_hse06_ev": [3.44, 2.76, 3.83, 2.73, 3.55, null], "above_valence_edge_in_r2scan_ev": {"mean": 2.29, "standard_deviation": 0.07, "sites": 2}, "notes_on_hse06": ["At 5 of the 6 sites it lies above the conduction edge, so charge −2 is at best metastable.", "At 1 of the 6 sites there is no value, as a carrier is spread over the cell at charge −2."]}, {"charges": "+1/−1", "above_valence_edge_in_hse06_ev": null, "below_conduction_edge_in_hse06_ev": null, "above_valence_edge_by_site_in_hse06_ev": [1.58, null, 1.86, 1.5, null, 1.53], "above_valence_edge_where_all_carriers_are_on_or_beside_the_defect_in_hse06_ev": null, "above_valence_edge_in_r2scan_ev": null, "notes_on_hse06": ["At 2 of the 6 sites there is no value, as at charge +1 two holes may do better in the bond that they make in the cell with nothing added, which the search didn't settle.", "At 2 of the 6 sites a carrier lies mainly on the film's atoms beyond the defect's first neighbours at charge +1, in a trap that the film has anyway or that the defect made."]}], "vertical_levels": [{"from_charge": "+1", "to_charge": "0", "above_valence_edge_in_hse06_ev": null, "below_conduction_edge_in_hse06_ev": null, "above_valence_edge_by_site_in_hse06_ev": [2.16, null, null, null, null, 1.98], "notes_on_hse06": ["At 4 of the 6 sites there is no value, as a carrier lay away from the defect, the orbital nearest the gap wasn't the defect's, the changed state wasn't found on it, a calculation failed, or a relaxed state is in doubt. Any mean leaves such sites out."]}, {"from_charge": "0", "to_charge": "+1", "above_valence_edge_in_hse06_ev": {"mean": -0.1, "standard_deviation": 0.07, "sites": 2}, "below_conduction_edge_in_hse06_ev": {"mean": 2.38, "standard_deviation": 0.21, "sites": 2}, "above_valence_edge_by_site_in_hse06_ev": [null, -0.05, null, null, null, -0.15], "notes_on_hse06": ["At 4 of the 6 sites there is no value, as a carrier lay away from the defect, the orbital nearest the gap wasn't the defect's, the changed state wasn't found on it, a calculation failed, or a relaxed state is in doubt. Any mean leaves such sites out.", "At 2 of the 6 sites it lies within the valence band."]}, {"from_charge": "0", "to_charge": "−1", "above_valence_edge_in_hse06_ev": {"mean": 2.71, "sites": 1}, "below_conduction_edge_in_hse06_ev": {"mean": -0.33, "sites": 1}, "above_valence_edge_by_site_in_hse06_ev": [null, null, 2.71, null, null, null], "notes_on_hse06": ["At 5 of the 6 sites there is no value, as a carrier lay away from the defect, the orbital nearest the gap wasn't the defect's, the changed state wasn't found on it, or a calculation failed. Any mean leaves such sites out.", "At 1 of the 6 sites it lies within the conduction band."]}, {"from_charge": "−1", "to_charge": "0", "above_valence_edge_in_hse06_ev": {"mean": 0.71, "standard_deviation": 0.36, "sites": 5}, "below_conduction_edge_in_hse06_ev": {"mean": 1.62, "standard_deviation": 0.33, "sites": 5}, "above_valence_edge_by_site_in_hse06_ev": [1.08, null, 0.25, 0.48, 0.67, 1.06], "notes_on_hse06": ["At 1 of the 6 sites there is no value, as a carrier lay away from the defect, the orbital nearest the gap wasn't the defect's, the changed state wasn't found on it, or a calculation failed. Any mean leaves such sites out."]}, {"from_charge": "−2", "to_charge": "−1", "above_valence_edge_in_hse06_ev": {"mean": 1.79, "standard_deviation": 0.57, "sites": 5}, "below_conduction_edge_in_hse06_ev": {"mean": 0.5, "standard_deviation": 0.49, "sites": 5}, "above_valence_edge_by_site_in_hse06_ev": [1.8, 1.39, 2.53, 1.11, 2.12, null], "notes_on_hse06": ["At 1 of the 6 sites it lies within the conduction band.", "At 1 of the 6 sites there is no value, as a carrier lay away from the defect, the orbital nearest the gap wasn't the defect's, the changed state wasn't found on it, or a calculation failed. Any mean leaves such sites out."]}], "u_by_charge_in_hse06_ev": {"−1": {"mean": 1.39, "standard_deviation": 0.61, "sites": 5}}, "states_in_hse06": [{"charge": "+1", "sites_by_where_its_carriers_lie": null, "sites_where_it_is_the_lowest_of_the_charges_tried_somewhere_in_the_gap": 4, "sites_where_the_lowest_charge_is_unknown_as_one_has_no_energy": 2, "sites_by_unpaired_electrons": null, "sites_by_element_with_most_spin": null, "sites_with_a_new_bond_between_anions": null, "spin_on_the_added_Mn_where_the_state_has_unpaired_electrons": null, "bonds_of_the_added_Mn": null, "formation_energy_in_r2scan_ev": null}, {"charge": "0", "sites_by_where_its_carriers_lie": {"on or beside the defect": 6}, "sites_where_it_is_the_lowest_of_the_charges_tried_somewhere_in_the_gap": 3, "sites_where_the_lowest_charge_is_unknown_as_one_has_no_energy": 2, "sites_by_unpaired_electrons": {"3": 6}, "sites_by_element_with_most_spin": {"Mn": 6}, "spin_on_the_added_Mn_where_the_state_has_unpaired_electrons": {"mean": 2.92, "standard_deviation": 0.06, "sites": 6}, "bonds_of_the_added_Mn": {"O": {"mean_number": 5.8, "mean_length_angstrom": 1.92}}, "formation_energy_in_r2scan_ev": {"mean": -0.23, "standard_deviation": 0.29, "sites": 6}}, {"charge": "−1", "sites_by_where_its_carriers_lie": {"on or beside the defect": 6}, "sites_where_it_is_the_lowest_of_the_charges_tried_somewhere_in_the_gap": 4, "sites_where_the_lowest_charge_is_unknown_as_one_has_no_energy": 2, "sites_by_unpaired_electrons": {"4": 6}, "sites_by_element_with_most_spin": {"Mn": 6}, "spin_on_the_added_Mn_where_the_state_has_unpaired_electrons": {"mean": 3.75, "standard_deviation": 0.04, "sites": 6}, "bonds_of_the_added_Mn": {"O": {"mean_number": 5.7, "mean_length_angstrom": 2.03}}, "formation_energy_in_r2scan_ev": {"mean": 1.48, "standard_deviation": 0.21, "sites": 6}}, {"charge": "−2", "sites_by_where_its_carriers_lie": {"on or beside the defect": 5, "some spread over the cell": 1}, "sites_where_it_is_the_lowest_of_the_charges_tried_somewhere_in_the_gap": 0, "sites_where_the_lowest_charge_is_unknown_as_one_has_no_energy": 2, "sites_by_unpaired_electrons": {"5": 5}, "sites_by_element_with_most_spin": {"Mn": 5}, "spin_on_the_added_Mn_where_the_state_has_unpaired_electrons": {"mean": 4.62, "standard_deviation": 0.03, "sites": 5}, "bonds_of_the_added_Mn": {"O": {"mean_number": 5.8, "mean_length_angstrom": 2.19}}, "formation_energy_in_r2scan_ev": {"mean": 3.85, "standard_deviation": 0.13, "sites": 2}}], "film": {"cells": 6, "atoms_in_a_cell": {"O": 70, "Sn": 35}, "atoms_of_all_its_cells_by_number_of_bonds_in_r2scan": {"O": {"2": 32, "3": 369, "4": 19}, "Sn": {"5": 31, "6": 161, "7": 18}}, "density_in_r2scan_rvv10_g_per_cm3": 6.65, "static_dielectric_constant_in_r2scan": 14.85, "electronic_dielectric_constant_in_r2scan": 4.44, "gap_in_hse06_ev": 2.31, "gap_in_r2scan_ev": 1.22, "cells_found_to_trap_one_hole_stably_with_nothing_added_in_hse06": "6 of 6", "level_of_that_hole_above_valence_edge_in_hse06_ev": {"mean": 0.95, "standard_deviation": 0.16, "sites": 6}, "cells_found_to_trap_one_electron_stably_with_nothing_added_in_hse06": "0 of 6"}, "run_times": ["a batch of r²SCAN relaxations in our DFT code, 106 runs (105 atoms): 14 to 973 s each on 16 vCPUs (AMD EPYC, Intel Xeon).", "a batch of r²SCAN single points in our DFT code, 6 runs (105 atoms): 9 to 14 s each on 16 vCPUs (AMD EPYC).", "a batch of HSE06 relaxations in our DFT code, 41 runs (105 atoms): 71 to 1,567 s each on 16 vCPUs (AMD EPYC).", "a batch of HSE06 single points in our DFT code, 12 runs (105 atoms): 34 to 792 s each on 16 vCPUs (AMD EPYC).", "a further HSE06 relaxation in our DFT code, 2 runs (105 atoms): 333 to 433 s each on 16 vCPUs (Intel Xeon).", "a further r²SCAN relaxation in our DFT code (105 atoms): 67 s on 16 vCPUs (Intel Xeon)."]}